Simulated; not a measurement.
{"series": "Responses to fields and strains: AlN with n Gd on cation sites, in a cell of 48 formula units, as a film at -3% strain", "what_changes": "the number n", "about": "These values are gathered from the members' own records, and the series may have further members that aren't given here. A pair of members is compared in the methods that have both. The methods disagree on it if two put it in opposite orders, each by more than any stated margin, and it's otherwise too close to tell if one is within that margin. Signs are counted likewise. A percentage is null where the mean size is within the margin. Agreement between methods doesn't show that they're right.", "quantities": [{"quantity": "the wurtzite phase's static permittivity along c", "methods_and_checks": ["DFT, for one domain at 0 K, from structures that the learned potential PET-MAD proposed. Each functional has its own relaxations. Against measurements, the static permittivity of stress-free cells in r²SCAN+rVV10 had errors of −35 to +15% (9 values) in AlN and its alloys."], "members": [{"member": "n = 0 (Al48N48)", "r²SCAN+rVV10": 8.66, "r²SCAN": 8.69, "PBEsol": 9.24, "LDA": 9.0}, {"member": "n = 4 (Al44Gd4N48)", "r²SCAN+rVV10": 9.73, "r²SCAN": 9.76, "PBEsol": 10.34, "LDA": 10.1}, {"member": "n = 8 (Al40Gd8N48)", "r²SCAN+rVV10": 10.78, "r²SCAN": 10.83, "PBEsol": 11.41, "LDA": 11.18}, {"member": "n = 16 (Al32Gd16N48)", "r²SCAN+rVV10": 12.5, "r²SCAN": 12.55, "PBEsol": 13.14, "LDA": 12.92}], "agreement": {"margin": 0.05, "all methods": {"on_each_member's_sign": {"agree": 4, "disagree": 0}, "on_each_pair's_order": {"agree": 6, "disagree": 0}}, "r²SCAN against r²SCAN+rVV10": {"on_each_member's_sign": {"agree": 4, "disagree": 0}, "on_each_pair's_order": {"agree": 6, "disagree": 0}, "mean_difference": 0.04, "mean_absolute_difference_as_percent_of_the_mean_size": 0.4, "mean_absolute_difference_in_changes_between_members_as_percent_of_their_mean_size": 0.6}, "PBEsol against r²SCAN+rVV10": {"on_each_member's_sign": {"agree": 4, "disagree": 0}, "on_each_pair's_order": {"agree": 6, "disagree": 0}, "mean_difference": 0.615, "mean_absolute_difference_as_percent_of_the_mean_size": 5.9, "mean_absolute_difference_in_changes_between_members_as_percent_of_their_mean_size": 1.6}, "LDA against r²SCAN+rVV10": {"on_each_member's_sign": {"agree": 4, "disagree": 0}, "on_each_pair's_order": {"agree": 6, "disagree": 0}, "mean_difference": 0.382, "mean_absolute_difference_as_percent_of_the_mean_size": 3.7, "mean_absolute_difference_in_changes_between_members_as_percent_of_their_mean_size": 2.1}}}, {"quantity": "the wurtzite phase's e33, in C/m²", "methods_and_checks": ["DFT, for one domain at 0 K, from structures that the learned potential PET-MAD proposed. Each functional has its own relaxations. Against measurements, the constants e of stress-free cells in r²SCAN+rVV10 had errors of −13 to +24% (14 values) in AlN and its alloys."], "members": [{"member": "n = 0 (Al48N48)", "r²SCAN+rVV10": 1.03, "r²SCAN": 0.98, "PBEsol": 1.08, "LDA": 1.14}, {"member": "n = 4 (Al44Gd4N48)", "r²SCAN+rVV10": 1.04, "r²SCAN": 1.0, "PBEsol": 1.09, "LDA": 1.16}, {"member": "n = 8 (Al40Gd8N48)", "r²SCAN+rVV10": 1.0, "r²SCAN": 0.95, "PBEsol": 1.06, "LDA": 1.11}, {"member": "n = 16 (Al32Gd16N48)", "r²SCAN+rVV10": 1.01, "r²SCAN": 0.96, "PBEsol": 1.08, "LDA": 1.13}], "agreement": {"margin": 0.015, "all methods": {"on_each_member's_sign": {"agree": 4, "disagree": 0}, "on_each_pair's_order": {"agree": 2, "disagree": 0, "too_close_to_tell": 4}}, "r²SCAN against r²SCAN+rVV10": {"on_each_member's_sign": {"agree": 4, "disagree": 0}, "on_each_pair's_order": {"agree": 4, "disagree": 0, "too_close_to_tell": 2}, "mean_difference": -0.0475, "mean_absolute_difference_as_percent_of_the_mean_size": 4.7, "mean_absolute_difference_in_changes_between_members_as_percent_of_their_mean_size": 21.4}, "PBEsol against r²SCAN+rVV10": {"on_each_member's_sign": {"agree": 4, "disagree": 0}, "on_each_pair's_order": {"agree": 2, "disagree": 0, "too_close_to_tell": 4}, "mean_difference": 0.0575, "mean_absolute_difference_as_percent_of_the_mean_size": 5.6, "mean_absolute_difference_in_changes_between_members_as_percent_of_their_mean_size": 50.0}, "LDA against r²SCAN+rVV10": {"on_each_member's_sign": {"agree": 4, "disagree": 0}, "on_each_pair's_order": {"agree": 3, "disagree": 0, "too_close_to_tell": 3}, "mean_difference": 0.115, "mean_absolute_difference_as_percent_of_the_mean_size": 11.3, "mean_absolute_difference_in_changes_between_members_as_percent_of_their_mean_size": 28.6}}}, {"quantity": "the wurtzite phase's d33 with its plane clamped, in pm/V", "methods_and_checks": ["DFT, for one domain at 0 K, from structures that the learned potential PET-MAD proposed. Each functional has its own relaxations. Against measurements, the constants d of stress-free cells in r²SCAN+rVV10 had errors of −22 to +28% (9 values) in AlN and its alloys."], "members": [{"member": "n = 0 (Al48N48)", "r²SCAN+rVV10": 2.17, "r²SCAN": 2.08, "PBEsol": 2.45, "LDA": 2.47}, {"member": "n = 4 (Al44Gd4N48)", "r²SCAN+rVV10": 2.58, "r²SCAN": 2.49, "PBEsol": 2.91, "LDA": 2.93}, {"member": "n = 8 (Al40Gd8N48)", "r²SCAN+rVV10": 2.79, "r²SCAN": 2.67, "PBEsol": 3.18, "LDA": 3.19}, {"member": "n = 16 (Al32Gd16N48)", "r²SCAN+rVV10": 3.51, "r²SCAN": 3.37, "PBEsol": 3.99, "LDA": 3.97}], "agreement": {"margin": 0.05, "all methods": {"on_each_member's_sign": {"agree": 4, "disagree": 0}, "on_each_pair's_order": {"agree": 6, "disagree": 0}}, "r²SCAN against r²SCAN+rVV10": {"on_each_member's_sign": {"agree": 4, "disagree": 0}, "on_each_pair's_order": {"agree": 6, "disagree": 0}, "mean_difference": -0.11, "mean_absolute_difference_as_percent_of_the_mean_size": 4.0, "mean_absolute_difference_in_changes_between_members_as_percent_of_their_mean_size": 4.3}, "PBEsol against r²SCAN+rVV10": {"on_each_member's_sign": {"agree": 4, "disagree": 0}, "on_each_pair's_order": {"agree": 6, "disagree": 0}, "mean_difference": 0.37, "mean_absolute_difference_as_percent_of_the_mean_size": 13.4, "mean_absolute_difference_in_changes_between_members_as_percent_of_their_mean_size": 15.6}, "LDA against r²SCAN+rVV10": {"on_each_member's_sign": {"agree": 4, "disagree": 0}, "on_each_pair's_order": {"agree": 6, "disagree": 0}, "mean_difference": 0.378, "mean_absolute_difference_as_percent_of_the_mean_size": 13.7, "mean_absolute_difference_in_changes_between_members_as_percent_of_their_mean_size": 12.5}}}, {"quantity": "the wurtzite phase's thickness coupling kt², in %", "methods_and_checks": ["DFT, for one domain at 0 K, from structures that the learned potential PET-MAD proposed. Each functional has its own relaxations. Against measurements, the coupling of stress-free cells in r²SCAN+rVV10 had errors of −4 to +94% (7 values) in AlN and its alloys."], "members": [{"member": "n = 0 (Al48N48)", "r²SCAN+rVV10": 2.8, "r²SCAN": 2.6, "PBEsol": 3.1, "LDA": 3.4}, {"member": "n = 4 (Al44Gd4N48)", "r²SCAN+rVV10": 3.0, "r²SCAN": 2.8, "PBEsol": 3.4, "LDA": 3.7}, {"member": "n = 8 (Al40Gd8N48)", "r²SCAN+rVV10": 2.8, "r²SCAN": 2.6, "PBEsol": 3.2, "LDA": 3.5}, {"member": "n = 16 (Al32Gd16N48)", "r²SCAN+rVV10": 3.1, "r²SCAN": 2.8, "PBEsol": 3.6, "LDA": 3.8}], "agreement": {"margin": 0.15, "all methods": {"on_each_member's_sign": {"agree": 4, "disagree": 0}, "on_each_pair's_order": {"agree": 4, "disagree": 0, "too_close_to_tell": 2}}, "r²SCAN against r²SCAN+rVV10": {"on_each_member's_sign": {"agree": 4, "disagree": 0}, "on_each_pair's_order": {"agree": 4, "disagree": 0, "too_close_to_tell": 2}, "mean_difference": -0.225, "mean_absolute_difference_as_percent_of_the_mean_size": 7.7, "mean_absolute_difference_in_changes_between_members_as_percent_of_their_mean_size": 27.3}, "PBEsol against r²SCAN+rVV10": {"on_each_member's_sign": {"agree": 4, "disagree": 0}, "on_each_pair's_order": {"agree": 4, "disagree": 0, "too_close_to_tell": 2}, "mean_difference": 0.4, "mean_absolute_difference_as_percent_of_the_mean_size": 13.7, "mean_absolute_difference_in_changes_between_members_as_percent_of_their_mean_size": 54.5}, "LDA against r²SCAN+rVV10": {"on_each_member's_sign": {"agree": 4, "disagree": 0}, "on_each_pair's_order": {"agree": 4, "disagree": 0, "too_close_to_tell": 2}, "mean_difference": 0.675, "mean_absolute_difference_as_percent_of_the_mean_size": 23.1, "mean_absolute_difference_in_changes_between_members_as_percent_of_their_mean_size": 27.3}}}, {"quantity": "the wurtzite phase's C33, in GPa", "methods_and_checks": ["DFT, for one domain at 0 K, from structures that the learned potential PET-MAD proposed. Each functional has its own relaxations. Against measurements, the stiffness of stress-free cells in r²SCAN+rVV10 had errors of −16 to +14% (19 values) in AlN and its alloys."], "members": [{"member": "n = 0 (Al48N48)", "r²SCAN+rVV10": 475.0, "r²SCAN": 473.0, "PBEsol": 441.0, "LDA": 463.0}, {"member": "n = 4 (Al44Gd4N48)", "r²SCAN+rVV10": 403.0, "r²SCAN": 401.0, "PBEsol": 376.0, "LDA": 394.0}, {"member": "n = 8 (Al40Gd8N48)", "r²SCAN+rVV10": 357.0, "r²SCAN": 355.0, "PBEsol": 333.0, "LDA": 348.0}, {"member": "n = 16 (Al32Gd16N48)", "r²SCAN+rVV10": 288.0, "r²SCAN": 285.0, "PBEsol": 272.0, "LDA": 286.0}], "agreement": {"margin": 1.5, "all methods": {"on_each_member's_sign": {"agree": 4, "disagree": 0}, "on_each_pair's_order": {"agree": 6, "disagree": 0}}, "r²SCAN against r²SCAN+rVV10": {"on_each_member's_sign": {"agree": 4, "disagree": 0}, "on_each_pair's_order": {"agree": 6, "disagree": 0}, "mean_difference": -2.25, "mean_absolute_difference_as_percent_of_the_mean_size": 0.6, "mean_absolute_difference_in_changes_between_members_as_percent_of_their_mean_size": 0.5}, "PBEsol against r²SCAN+rVV10": {"on_each_member's_sign": {"agree": 4, "disagree": 0}, "on_each_pair's_order": {"agree": 6, "disagree": 0}, "mean_difference": -25.2, "mean_absolute_difference_as_percent_of_the_mean_size": 6.6, "mean_absolute_difference_in_changes_between_members_as_percent_of_their_mean_size": 9.4}, "LDA against r²SCAN+rVV10": {"on_each_member's_sign": {"agree": 4, "disagree": 0}, "on_each_pair's_order": {"agree": 6, "disagree": 0}, "mean_difference": -8.0, "mean_absolute_difference_as_percent_of_the_mean_size": 2.1, "mean_absolute_difference_in_changes_between_members_as_percent_of_their_mean_size": 4.9}}}]}